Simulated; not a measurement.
{"formula": "Cs2NiGeBr6", "space_group": "Fm-3m", "property": "magnetic ground state among collinear orders", "method": {"name": "r²SCAN+U+rVV10 (U = 2.4 eV on Ni)", "program": "dft", "known_error": "On oxides and halides with a U in our tests, it told rightly whether a magnet has a net moment or is an antiferromagnet in 158 of 184, missed measured ordered moments by 0.3 μB on average, and gave an order to 10 of 11 that really have none. Its competing phases and elements may have used any of our builds. Put on one zero, their energies agreed within 0.13 meV per atom in nine of ten, but about one magnetic run in fifty ended in another state."}, "notes": ["The moments are spins alone, and a site's is that within a sphere whose radius is about 0.4 of its atom's shortest bond.", "In our tests on five chlorides and bromides, the gap in r²SCAN with a U was up to 1.5 eV too narrow."], "caution": "Some of these results are doubtful; see the notes after them.", "structure": {"cell": {"a": 10.684}, "sites": [["Cs", "8c", 0.25, 0.25, 0.25], ["Ni", "4a", 0, 0, 0], ["Ge", "4b", 0.5, 0.5, 0.5], ["Br", "24e", 0.2414, 0, 0]], "relaxed_in": "r²SCAN+U+rVV10 (U = 2.4 eV on Ni)", "starting_structure": "a calculated one from the Open Quantum Materials Database"}, "values": {"magnetic_order": "antiferromagnetic", "kind_of_order_is_decided_in_this_method": true, "net_moment_μB_per_formula_unit": 0.0, "site_moments_μB": {"Ni": [1.59, -1.59]}, "list_of_orders": [{"order": "the ground state's order (spins opposed in half of the Ni–Ni pairs at 7.55 Å)", "energy_meV_per_magnetic_atom": -63}, {"order": "spins opposed in 2/3 of the Ni–Ni pairs at 7.55 Å", "energy_meV_per_magnetic_atom": -5.8}, {"order": "parallel spins", "energy_meV_per_magnetic_atom": 0}, {"order": "no moments", "energy_meV_per_magnetic_atom": 1396}]}, "ground_state": {"method": "r²SCAN+U+rVV10", "program": "dft", "energy_above_hull_meV_per_atom": 40}, "notes_on_the_results": {"notes": ["By their coarse meshes of k-points, the list's energies can be several meV off.", "Spins are opposed in half of the Ni–Ni pairs at 7.55 Å and in all at 10.68 Å. The spins form alternating (111) layers, 6.2 Å apart. With its spins parallel, the net moment is 2.00 μB per formula unit, which counts the spin outside the spheres too.", "This is the lowest state found from four collinear starts. The list's distances and energies, per Ni, are from rougher runs with fewer k-points, on the structure relaxed from parallel spins. With the full k-points, and relaxed only where that promised a gain, this state lies 37 meV per Ni below parallel spins. Relaxing this order promised next to no gain, so its structure is the one to which the parallel start relaxed. In the list, the state at +1396 is a metal."]}}